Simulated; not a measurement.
{"formula": "Hf2Pd9Ga", "space_group": "P4/mmm", "property": "Bader charges", "method": {"name": "r²SCAN, with Bader's analysis of the density", "program": "our DFT code", "known_error": "In our tests on over 100 crystals, our DFT code's and VASP's mean charges of an element differed by 0.01 e in the median, and by about 0.3 e at most, in perchlorates, where our DFT code's match a calculation with all the electrons."}, "notes": ["Sites are numbered by element in the order of the structure's list, and are given only where an element's atoms differ by 0.05 e or more.", "A Bader charge is not an oxidation state: in a salt it's usually smaller, and in an alloy it also counts how the atoms share the space.", "Our own script averages the atoms' charges, and gives any maximum of the density on a bond between two like atoms of a non-metal or metalloid to those atoms.", "Electrons between the atoms, as in an electride, count as an atom's unless the density has a maximum there.", "The values leave out spin–orbit coupling."], "values": {"mean_charges_e": {"Hf": 1.85, "Pd": -0.48, "Ga": 0.65}, "charges_of_unlike_sites_e": {"Pd1": -0.27, "Pd2": -0.58, "Pd3": -0.59, "Pd4": -0.44}, "mean_basin_volumes_Å3": {"Hf": 12.3, "Pd": 16.5, "Ga": 12.5}}, "structure": {"cell": {"a": 3.961, "c": 11.797}, "sites": [["Hf", "2g", 0, 0, 0.3274], ["Pd", "1c", 0.5, 0.5, 0], ["Pd", "2e", 0, 0.5, 0.5], ["Pd", "2h", 0.5, 0.5, 0.3313], ["Pd", "4i", 0, 0.5, 0.1633], ["Ga", "1a", 0, 0, 0]], "relaxed_in": "r²SCAN", "starting_structure": "a calculated one from the Alexandria database"}, "ground_state": {"method": "r²SCAN", "program": "our DFT code", "energy_above_hull_meV_per_atom": 1, "magnetic_order": "none"}, "run_times": {"this_property": ["Our DFT code, r²SCAN single point with Bader charges (12 atoms, 486 k-points): 74 s on 4 vCPUs (Intel Xeon)."]}}